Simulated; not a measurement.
{"formula": "La6RhCl11", "space_group": "C2/m", "property": "electric field gradients and quadrupole couplings", "method": {"name": "r²SCAN+rVV10", "program": "dft", "known_error": "In our tests on 74 crystals, 83 quadrupole couplings of various elements lay typically 10% from the measured ones, and within 25% four times in five, though small ones can be far off."}, "notes": ["The gradients are for atoms at rest. Vzz is the tensor's principal value of largest size. A coupling is the size of eQVzz/h, for the isotope's tabulated quadrupole moment Q (Stone, IAEA, INDC(NDS)-0833, 2021). A site's number counts its element's sites in the structure's order."], "caution": "Some of these results are doubtful; see the notes after them.", "values": {"sites": {"La1": {"Vzz_1e21_V_per_m2": 9.04, "asymmetry": 0.46, "isotope": "139La", "quadrupole_coupling_size_MHz": 45.0, "highest_NQR_line_MHz": 9.44}, "La2": {"Vzz_1e21_V_per_m2": -4.12, "asymmetry": 0.9, "isotope": "139La", "quadrupole_coupling_size_MHz": 20.5, "highest_NQR_line_MHz": 4.01}, "Rh": {"Vzz_1e21_V_per_m2": 41.4, "asymmetry": 0.09}, "Cl1": {"Vzz_1e21_V_per_m2": 2.19, "asymmetry": 0.39, "Vzz_axis": "at 57° to its shortest bond (to La)", "isotope": "35Cl", "quadrupole_coupling_size_MHz": 4.33, "highest_NQR_line_MHz": 2.22}, "Cl2": {"Vzz_1e21_V_per_m2": -2.43, "asymmetry": 0.22, "Vzz_axis": "at 74° to its shortest bond (to La)", "isotope": "35Cl", "quadrupole_coupling_size_MHz": 4.8, "highest_NQR_line_MHz": 2.42}, "Cl3": {"Vzz_1e21_V_per_m2": 1.56, "asymmetry": 0.39, "Vzz_axis": "at 28° to its shortest bond (to La)", "isotope": "35Cl", "quadrupole_coupling_size_MHz": 3.08, "highest_NQR_line_MHz": 1.58}, "Cl4": {"Vzz_1e21_V_per_m2": -3.1, "asymmetry": 0.56, "Vzz_axis": "at 61° to its shortest bond (to La)", "isotope": "35Cl", "quadrupole_coupling_size_MHz": 6.12, "highest_NQR_line_MHz": 3.22}}}, "structure": {"cell": {"a": 10.44, "b": 12.926, "c": 7.434, "beta": 95.22}, "sites": [["La", "4i", 0.1911, 0, 0.235], ["La", "8j", 0.141, 0.1573, 0.7665], ["Rh", "2a", 0, 0, 0], ["Cl", "2c", 0, 0, 0.5], ["Cl", "4i", 0.311, 0, 0.632], ["Cl", "8j", 0.1224, 0.2188, 0.362], ["Cl", "8j", 0.151, 0.3564, 0.944]], "relaxed_in": "r²SCAN+rVV10", "starting_structure": "a guess, made by putting other elements into another crystal's structure, and relaxing or resizing it with learned potentials"}, "ground_state": {"method": "r²SCAN+rVV10", "program": "dft", "energy_above_hull_meV_per_atom": 0, "magnetic_order": "none"}, "notes_on_the_results": {"notes": ["By Löwdin's projections, Cl1's p orbital along the axis of Vzz holds 1.76 electrons, and the two across it 1.80 each on average; Cl2's p orbital along the axis of Vzz holds 1.85 electrons, and the two across it 1.80 each on average; Cl4's p orbital along the axis of Vzz holds 1.84 electrons, and the two across it 1.78 each on average. These counts move charge from anions to cations, so they compare only between sites with like neighbours, and to about 0.03 electron. In our tests an imbalance of under 0.2 electron followed the gradient poorly.", "Where the asymmetry is near 1, Vzz's sign and axis say little.", "The remaining notes are on the crystal's structure and ground state.", "In our tests on compounds of Rh, Ir, Pd, Pt or Au with oxygen or a halogen, so narrow a gap in r²SCAN+rVV10 was typically 45 to 65% narrower than HSE06's, which may itself be too wide."]}, "run_times": {"this_property": ["r²SCAN+rVV10 single point with electric field gradients (18 atoms, 80 k-points): 8 s on 16 vCPUs (AMD EPYC).", "r²SCAN+rVV10 single point (18 atoms, 80 k-points): 34 s on 16 vCPUs (Intel Xeon).", "Together these used 11 vCPU-minutes."]}}